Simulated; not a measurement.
{"property": "adsorption energy", "adsorbate": "Si(OEt)4", "adsorbate_name": "tetraethoxysilane", "adsorbate_formula": "C8H20O4Si", "surface": "bare Ru(0001)", "series": ["Adsorption of the compounds SiX4 on bare Ru(0001), changing the ligands", "Adsorption of Si(OEt)4 on the close-packed faces of bare metals, changing the metal", "Adsorption of Si(OEt)4 on the metals, nitrides and oxides that meet in selective deposition, changing the surface", "Adsorption of Si(OEt)4 on Ru(0001), changing how the surface is ended"], "definition": "The energy of the slab with one adsorbate, less those of the relaxed clean slab and the free adsorbate, so that a negative one means binding. It has no zero-point, thermal or spin–orbit term.", "method": "Plane-wave PAW DFT, with a dipole correction and Gaussian smearing of 0.2 eV, extrapolated to none. r²SCAN+rVV10 relaxed the slabs at a cutoff of 570 eV with a shifted 2×2 mesh, and their energies are single points with a shifted 3×3 mesh. rev-vdW-DF2 and vdW-DF2 each relaxed the lowest structure and its references again, with no search of its own (so a looser form may be lower in it) and with the slab scaled to its own lattice, at 510 eV (570 for vdW-DF2). The free adsorbate is in a box, at Γ with 0.01 eV of smearing, relaxed from a conformer that the learned potential OrbMol chose. The DFT code's cutoffs are the middle of a smooth edge, and its single points have its search for lower electronic states. The slab's runs have no spin.", "slab": "The slab was cut from the bulk crystal, with 4 atomic layers. The lowest 2 are held at the bulk's places. Its cell has 64 Ru, and one adsorbate on one side, which is 0.99 per nm².", "search": "The learned potential PET-MAD with D3 and another learned potential proposed poses from 240 starts and 48 further moves. DFT took a few steps in 10 trials, and went on to relax 4. The search was for the whole molecule, and didn't look for its reactions, whose products may lie much lower. Starts were put in contact, so a barrier may lie between the gas and a structure here.", "known_errors": "Against 16 measured energies of NH₃ and small organic molecules on Cu, Ag, Au and Pt, r²SCAN+rVV10 failed our check. It missed them by 0.22 eV on average (31% of their mean), always binding too strongly, and changes between like cases by 0.22 eV (42%). The other methods' errors in the energies were 11% in rev-vdW-DF2, 34% in vdW-DF2 and 55% in RPBE (4 cases). None of those adsorbates had Si. Against the RPA on its own structures, on Cu, Ru, Mo and TiN, r²SCAN+rVV10 bound molecules more strongly by 0.42 eV on average (44%, in 38 cases), and atoms and radicals by 0.45 eV (12%, in 17). rev-vdW-DF2 did so by 21% and 13%. In 70 random cases, two searches that were at least as thorough as this one differed by over 0.05 eV in five (by up to 1.2 eV, or about 50%), and in a sixth only one of them found a minimum with the molecule whole. So a lower structure is missed in a few per cent or more. In 25 cases, 1.3 to 2 times the area moved the energy by 0.02 eV on average (1%), and 0.19 at most. On ten metallic faces two more held layers moved CO's and O's energies by 0.06 eV on average (2%), and by 0.13 at most.", "adsorption_energy_eV": {"r²SCAN+rVV10": -2.06, "rev-vdW-DF2": -1.61, "vdW-DF2": -1.1}, "agreement": "The 3 functionals agree on the sign. They span 0.96 eV, or 47% of r²SCAN+rVV10's value.", "log10_of_the_desorption_rate_per_s": {"about": "Only an estimate, which takes the binding energy for the barrier. Its prefactor of 1e16 per second is assumed, and could be off by two or three powers of ten. Each 0.1 eV of error in the energy is about another, and r²SCAN+rVV10 mostly binds too strongly, so the true rate is probably higher, and may lie outside the range. A reaction may come first.", "150 °C": {"r²SCAN+rVV10": -9, "range_over_the_functionals": [-9, 3]}, "300 °C": {"r²SCAN+rVV10": -2, "range_over_the_functionals": [-2, 6]}}, "in_r²SCAN+rVV10": {"geometry": {"about": "A bond here is a distance within 0.4 Å of the sum of two covalent radii, or 0.3 Å with H.", "binding": "3 of its O are each bonded to 1 Ru of the surface.", "bonds_to_the_surface": {"adsorbate O (which had bonds to 1 C and 1 Si) to surface Ru": {"ang": [2.31, 2.31, 2.31], "bond_index_ICOBI": [0.16, 0.15, 0.15]}}, "height_of_its_lowest_O_over_the_outermost_Ru_ang": 2.34, "its_most_changed_bonds_free_and_adsorbed_ang": {"C–O": [[1.427, 1.458], [1.427, 1.457], [1.427, 1.455], [1.427, 1.431]], "Si–O": [[1.625, 1.639], [1.625, 1.637], [1.625, 1.631], [1.625, 1.626]], "C–C": [[1.514, 1.504], [1.514, 1.504], [1.514, 1.504], [1.514, 1.51]]}, "largest_move_in_the_slab_but_for_H_ang": {"Ru": 0.06}, "shortest_distance_to_its_periodic_images_ang": 2.75}, "parts_of_the_energy_eV": {"straining_the_slab": 0.1, "straining_the_adsorbate": 0.34, "between_its_periodic_images_without_the_slab": -0.03, "joining_the_two_in_those_shapes": -2.47}, "rVV10's_term_within_the_whole_eV": -1.1, "bader_charges_e": {"net_on_the_adsorbate's_atoms": -0.08, "at_its_closest_bonds_before_and_after": {"adsorbate O (which had bonds to 1 C and 1 Si)": [-1.42, -1.41], "surface Ru": [-0.06, 0.07]}}, "dipole_of_the_free_adsorbate_debye": 0.01, "work_function_clean_and_covered_eV": [5.15, 2.77], "d_band_centre_of_the_clean_site_from_the_fermi_level_eV": {"Ru": -1.59}, "other_relaxed_structures": [{"binding": "Its Si is bonded to 1 Ru of the surface; 3 of its O are each bonded to 1 Ru of the surface.", "closest_bonds": ["adsorbate Si (which had bonds to 4 O) to surface Ru, 2.41 Å", "adsorbate O (which had bonds to 1 C and 1 Si) to surface Ru, 2.12 Å"], "energy_from_the_same_zero_eV": -2.03}, {"binding": "1 of its H is bonded to 1 Ru of the surface.", "closest_bonds": ["adsorbate H (which had bonds to 1 C) to surface Ru, 2.06 Å"], "energy_from_the_same_zero_eV": -1.42}], "structure": {"about": "In Å, from the slab's nearest atom, with z along the outward normal.", "cell_ang": [[10.788, 0.0, 0.0], [-5.394, 9.343, 0.0], [0.0, 0.0, 30.0]], "adsorbate": ["Si -0.03 -1.57 2.83", "C -2.85 -3.95 3.43", "C -2.57 -2.52 3.06", "O -1.33 -2.42 2.31", "H -2.06 -4.38 4.06", "H -2.93 -4.57 2.52", "H -3.80 -4.01 3.95", "H -2.50 -1.87 3.94", "H -3.36 -2.12 2.41", "C 0.89 -2.40 6.47", "C -0.11 -2.57 5.35", "O -0.03 -1.46 4.45", "H 0.79 -3.21 7.19", "H 1.91 -2.41 6.08", "H 0.73 -1.45 6.98", "H 0.06 -3.51 4.81", "H -1.13 -2.61 5.75", "C 2.87 -3.80 3.49", "C 2.56 -2.39 3.06", "O 1.31 -2.37 2.31", "H 2.11 -4.20 4.18", "H 2.93 -4.46 2.62", "H 3.84 -3.82 3.99", "H 2.47 -1.70 3.90", "H 3.33 -2.01 2.38", "C 0.90 1.84 3.54", "C -0.36 1.15 3.10", "O -0.03 -0.03 2.30", "H 1.50 2.13 2.67", "H 0.65 2.75 4.09", "H 1.51 1.19 4.18", "H -0.97 0.83 3.95", "H -0.97 1.79 2.45"], "nearest_atoms_of_the_slab": ["Ru 0.00 0.00 0.00", "Ru 1.37 -2.40 0.00", "Ru -1.38 -2.40 0.00", "Ru 4.07 -2.38 -0.05", "Ru -4.07 -2.37 -0.05", "Ru -1.36 2.31 -0.05", "Ru -2.71 -4.73 -0.05", "Ru 2.71 -4.73 -0.05", "Ru 1.36 2.31 -0.05", "Ru 2.73 -0.02 -0.05", "Ru -2.73 -0.02 -0.05", "Ru -5.40 -4.71 -0.04", "Ru 0.00 -4.76 -0.05", "Ru 4.04 2.29 -0.04", "Ru 5.39 -0.05 -0.04"]}}, "as_the_other_functionals_relaxed_it": {"rev-vdW-DF2": {"lattice_longer_by_percent": 0.5, "bond_from_its_O_to_Ru_ang": 2.32}, "vdW-DF2": {"lattice_longer_by_percent": 3.6, "binding": "Its O is near enough to the surface's Ru for a long or partial bond.", "distance_from_its_O_to_Ru_ang": 2.58}}, "orbital_levels_from_the_vacuum_eV": {"about": "An empty level within 1.2 eV of the vacuum is left out.", "r²SCAN+rVV10": {"free_adsorbate": {"highest_filled": -6.66}}}, "runs_below": "They are those on the slab with its adsorbate, and any that ran out of memory. The references' had like inputs, and are left out with their warnings. The first steps were stopped after six on purpose, which the DFT code can call a failure.", "run_times": ["run in the DFT code that needed more memory: 47 s on 8 vCPUs (AMD EPYC).", "relaxations with a learned potential, and not DFT (97 atoms): 61 s on one shared H100.", "search for poses with the learned potential PET-MAD-S 1.6.0 and D3 (97 atoms): 1,354 s on 16 vCPUs (Intel Xeon).", "r²SCAN+rVV10 first steps from several poses in the DFT code, 3 runs (97 atoms): 708 to 1,459 s each on 8 vCPUs (AMD EPYC, Intel Xeon).", "r²SCAN+rVV10 relaxation, 4 runs (97 atoms): 139 to 1,686 s each on 8 vCPUs (AMD EPYC, Intel Xeon).", "r²SCAN+rVV10 single point, 3 runs (97 atoms): 349 to 897 s each on 8 vCPUs (AMD EPYC).", "rev-vdW-DF2 relaxation (97 atoms): 168 s on 8 vCPUs (AMD EPYC).", "rev-vdW-DF2 single point (97 atoms): 142 s on 8 vCPUs (AMD EPYC).", "vdW-DF2 relaxation (97 atoms): 723 s on 8 vCPUs (AMD EPYC).", "vdW-DF2 single point (97 atoms): 96 s on 16 vCPUs (AMD EPYC)."]}